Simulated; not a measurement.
{"formula": "Hf3Cr2Mn7", "space_group": "R-3m", "property": "magnetocrystalline anisotropy and orbital moments", "method": {"name": "r²SCAN with spin–orbit coupling, in the projected form, by second variation, summed by tetrahedra, without the spins' canting", "program": "dft", "known_error": "On 20 ferromagnetic metals in our tests, given their measured structures and orders, it had the measured easy direction for 16 and the anisotropy constant within a factor of two for 10, but another order can reverse its sign. r²SCAN has no unique form for spins that can tilt. On 60 random magnets with small cells, in the DFT code but with smearing, older PAW data and coarser k-meshes, the spin–orbit part in its multicollinear form, which we trust less, differed from the projected form's by a median of 21%, and had the other sign for 6."}, "notes": ["With so heavy an element, second variation can be a third off a self-consistent result.", "The anisotropy is for 0 K, and includes the dipolar energy. We haven't tested the orbital moments against measurements.", "The remaining notes are on the crystal's structure and ground state.", "r²SCAN puts the magnetic metals Cr, Fe and Co too low in energy beside many of their compounds, so one that has been made can seem unstable, most of all where that element is among its competing phases.", "r²SCAN can give a metal moments that are too large, or that the real one lacks, and can choose the wrong order.", "r²SCAN's large moments on Mn made several metals' volumes over 5% too large in our tests."], "caution": "The crystal's structure or ground state is in some doubt; see the notes after the results.", "structure": {"cell": {"a": 5.152, "c": 24.205}, "sites": [["Hf", "3a", 0, 0, 0], ["Hf", "6c", 0, 0, 0.1399], ["Cr", "6c", 0, 0, 0.3375], ["Mn", "3b", 0, 0, 0.5], ["Mn", "18h", 0.1616, 0.8384, 0.2499]], "relaxed_in": "r²SCAN", "starting_structure": "a calculated one from the Alexandria database"}, "values": {"anisotropy_constant_MJ_per_m3": 1.23, "anisotropy_energy_meV_per_magnetic_atom": 0.16, "easy_axis": "[0.50 1 −0.18]", "hard_axis": "[0.50 1 0.19]", "direction_is_clear_of_the_k_point_error": true, "orbital_moments_μB": {"spins along [0.50 1 −0.18]": {"Hf2": -0.031, "Cr": -0.037, "Mn1": -0.018, "Mn2": -0.004}, "spins along a": {"Hf2": -0.026, "Cr": -0.031, "Mn1": -0.006, "Mn2": -0.001}}}, "ground_state": {"method": "r²SCAN", "program": "dft", "energy_above_hull_meV_per_atom": 118, "magnetic_order": "antiferromagnetic"}, "notes_on_the_results": {"notes": ["In the calculated order, spins are opposed in all of the Cr–Mn2 pairs at 2.46 Å and in 2/3 of the Mn2–Mn2 pairs at 2.50 Å. An element's sites are numbered as they come in the structure. The real crystal's pattern can be another.", "Spin–orbit coupling is added to the collinear state by second variation. In r²SCAN the spin moments within atomic spheres are Hf2 ±0.15; Cr ±2.58; Mn1 ±3.06; Mn2 ±3.11 and ±2.97 μB. The magnetic atoms are taken to be those of Cr, Mn1 and Mn2.", "The easiest direction is [0.50 1 −0.18]. Spins along a cost 0.158 meV per magnetic atom more, and along [0.50 1 0.19], the hardest, 0.255. The barrier between the first two is K = 1.23 MJ/m³, to within about 0.07 from the k-points and how they are summed. The order has less symmetry than the crystal, and this is for the domain whose spins are reversed by the shortest step along [110] and kept by that along a.", "In meV per magnetic atom, the energy along a less that along [0.50 1 −0.18] is made of +0.187 from spin–orbit coupling in second variation with smearing, +0.019 from removing the smearing and −0.048 from the dipolar fields between the atoms (without a sample's shape). Half the change in each element's spin–orbit energy is Hf +0.220, Cr −0.017, Mn −0.032. That splits what two elements cause together equally between them, and would add up to the first part if second order were exact.", "Orbital moments are means over a site's atoms, projected on orthogonalised (Löwdin) atomic orbitals, in second variation, and positive where parallel to the atom's spin.", "The dipolar part is summed over the spin density of the run without spin–orbit coupling. It leaves out each atom's field on itself, taking an atom to be all the points that lie nearest to it. With touching spheres as the atoms, it would be −0.047 meV per magnetic atom, in place of −0.048.", "In its projected form, r²SCAN sees the spin density only along the direction that is being tested, so a tilt of the spins away from that direction has no exchange field. Symmetry lets the spins cant when they lie along some of these directions. The projected form leaves out the energy of that canting, which can exceed the whole anisotropy, and reverse its sign.", "The finest k-mesh has 1,024 points. The directions' energies are summed on it by tetrahedra, which have no smearing but converge more slowly with the k-mesh. The density, the spin and orbital moments and the elements' shares have a Gaussian smearing of 0.1 eV. The PAW data and the cutoff, of 528 eV, are the defaults of the DFT code.", "The remaining notes are on the crystal's structure and ground state.", "In its magnetic order, a distortion strains the crystal by up to 1.7% and shifts atoms by up to 0.09 Å, which is averaged out in the structure that is given."]}, "run_times": {"this_property": ["r²SCAN single point (24 atoms, 128 k-points, spin-polarised): 69 s on 16 vCPUs (Intel Xeon).", "NumPy and SciPy, dipolar sum over the spin density: 8 s on 16 vCPUs (Intel Xeon).", "r²SCAN single point with force-theorem magnetic anisotropy, continued from the converged state, 2 runs (24 atoms, 128 k-points, spin-polarised): 5.0 min and 14 min (1,024-point k-mesh for the non-self-consistent bands) on 16 vCPUs (Intel Xeon).", "Together these used 5.3 vCPU-hours."]}}